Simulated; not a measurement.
{"formula": "Pb3GeO5", "space_group": "P2_1", "property": "Seebeck coefficient against doping and temperature", "of": {"carriers": "holes"}, "method": {"name": "Boltzmann equation at a constant relaxation time, on HSE06's bands with spin–orbit coupling, as our own script fitted them to its levels and r²SCAN's", "program": "The DFT code and BoltzTraP2 26.3.1", "known_error": "In our only tests with gaps over 1 eV in r²SCAN, on three oxides and TiCoSb, whose gaps reach 2.2 eV, it fell short of all 14 measured coefficients, typically by a third. Our checks add no k-points between the lines that a note describes, so a value can occasionally be off by several times what they show, above all where many bands cross near an edge, as in a supercell."}, "notes": ["Each mass is that of one parabolic band with as many holes and the same conductivity or Seebeck coefficient.", "The values without an axis are for grains of all orientations side by side. In so low a symmetry the axes are the conductivity's principal ones, which are found anew at each doping and temperature.", "While one sign of carrier conducts, the coefficient depends on how the relaxation time changes with energy, and not on its length. The second set of values has scattering in proportion to the density of states, which in doped crystals missed measurements by more, nearly always falling short, and sometimes had the wrong sign.", "The highest power factor is sought among the dopings of 10¹⁷ to 10²¹ per cm³ that give the coefficient the carriers' own sign, and leave the Fermi level within 0.5 eV of the gap.", "Doping only moves the Fermi level in the static crystal's bands, which is crude at 10²¹ per cm³. Phonon drag and polarons are left out, and whether the crystal can be so doped or so heated isn't calculated.", "The remaining notes are on the crystal's structure and ground state.", "The gap in r²SCAN is typically 20 to 30% too narrow, by our tests.", "With spin–orbit coupling a gap in r²SCAN is usually too narrow, so it needn't be nearer the real one than the gap without."], "caution": "The crystal's structure or ground state is in some doubt; see the notes after the results.", "structure": {"cell": {"a": 5.314, "b": 10.552, "c": 5.543, "beta": 93.17}, "sites": [["Pb", "2a", 0.0058, 0, 0.019], ["Pb", "2a", 0.0146, 0.7332, 0.4953], ["Pb", "2a", 0.476, 0.2487, 0.0526], ["Ge", "2a", 0.4758, 0.0082, 0.5536], ["O", "2a", 0.1248, 0.6936, 0.8933], ["O", "2a", 0.2, 0.5434, 0.4029], ["O", "2a", 0.3332, 0.0691, 0.8109], ["O", "2a", 0.3296, 0.0904, 0.3058], ["O", "2a", 0.4265, 0.8446, 0.5323]], "relaxed_in": "r²SCAN", "starting_structure": "a measured one from the Crystallography Open Database"}, "values": {"net_doping_per_cm3": [1e+18, 1e+19, 1e+20, 1e+21], "seebeck_coefficient_microvolt_per_K": {"300 K": [575, 378, 193, 65], "600 K": [680, 482, 288, 121], "900 K": [737, 539, 342, 159]}, "seebeck_coefficient_with_scattering_by_density_of_states_microvolt_per_K": {"300 K": [514, 317, 130, 12], "600 K": [604, 406, 212, 53], "900 K": [665, 467, 271, 96]}, "seebeck_coefficient_by_axis_microvolt_per_K": {"best conducting": {"300 K": [579, 382, 197, 64], "600 K": [679, 481, 286, 112], "900 K": [729, 530, 333, 146]}, "second": {"300 K": [574, 377, 192, null], "600 K": [682, 484, 291, 128], "900 K": [744, 546, 350, 169]}, "third": {"300 K": [556, 359, 168, 79], "600 K": [680, 482, 292, 162], "900 K": [764, 566, 372, 200]}}, "conductivity_over_relaxation_time_1e18_per_ohm_m_s": {"300 K": [0.017, 0.17, 1.7, 12], "600 K": [0.013, 0.13, 1.3, 10], "900 K": [0.01, 0.1, 1.0, 8.4]}, "conductivity_over_relaxation_time_by_axis_1e18_per_ohm_m_s": {"best conducting": {"300 K": [0.029, 0.29, 2.9, 22], "600 K": [0.023, 0.23, 2.2, 17], "900 K": [0.017, 0.17, 1.7, 14]}, "second": {"300 K": [0.018, 0.18, 1.7, null], "600 K": [0.014, 0.14, 1.3, 10], "900 K": [0.011, 0.11, 1.1, 9.0]}, "third": {"300 K": [0.0047, 0.047, 0.43, 2.0], "600 K": [0.0032, 0.032, 0.3, 2.3], "900 K": [0.0026, 0.026, 0.26, 2.3]}}, "fermi_level_below_the_valence_band_top_eV": {"300 K": [-0.11, -0.05, 0.02, 0.14], "600 K": [-0.28, -0.16, -0.04, 0.12], "900 K": [-0.49, -0.31, -0.13, 0.08]}, "conductivity_mass_in_electron_masses": {"300 K": [1.6, 1.6, 1.7, 2.4], "600 K": [2.1, 2.1, 2.2, 2.8], "900 K": [2.7, 2.7, 2.8, 3.3]}, "seebeck_mass_in_electron_masses": {"300 K": [1.9, 1.9, 1.9, 2.2], "600 K": [2.1, 2.1, 2.2, 2.3], "900 K": [2.2, 2.2, 2.2, 2.2]}, "highest_power_factor_over_relaxation_time_1e10_W_per_m_K2_s": {"300 K": 6.9, "600 K": 16, "900 K": 21}, "doping_at_that_power_factor_per_cm3": {"300 K": 3e+20, "600 K": 6e+20, "900 K": 8e+20}, "seebeck_coefficient_at_that_power_factor_microvolt_per_K": {"300 K": 128, "600 K": 158, "900 K": 173}, "gap_of_these_bands_eV": 3.14}, "ground_state": {"method": "r²SCAN", "program": "dft", "energy_above_hull_meV_per_atom": 0, "magnetic_order": "none"}, "notes_on_the_results": {"notes": ["The bands are r²SCAN's, corrected by a fit to HSE06's own levels at 37 k-points. Near the edges the fit misses a point that is left out of it by about 3 meV, on average.", "The bands have a gap of 3.14 eV, against a gap of 2.59 eV in r²SCAN with spin–orbit coupling.", "Within 0.3 eV of their top, the valence bands have maxima at the zone-boundary point k = (0, 0, 0.5) (one valley) and at the zone-boundary point k = (0.5, 0.5, −0.5) (one valley, 0.19 eV lower). Here k is in the reciprocal axes of the conventional cell. Valleys with a barrier of under 15 meV between them count as one. Where two bands cross, the interpolation can make the crossing look like a valley.", "The sums count the calculated bands' states within 1.2 eV of the band edges, with BoltzTraP2's limit on the Fermi function's argument (fd._FD_XMAX) set to 60. For the second set, our script finds the mean squared velocity at each energy in bins of 0.005 meV, on up to eight randomly shifted k-meshes.", "BoltzTraP2 interpolated the bands from 1,179 k-points that symmetry leaves distinct, and misses further points near the edges by about 1 meV. The crystal's lattice planes lie up to 10.6 Å apart, so each k-point near a band edge was put on a line of 16 across the zone, at right angles to those planes. As a check, the sums were repeated with lines of half as many, and with a Fourier series that is smoother from one line to the next, each time with other random shifts. That changes the given tables of Seebeck coefficients and conductivities by 5% or less, with a coefficient's size taken as at least 86 μV/K and at most 500. Any that it changes by over 5%, or doesn't give, is null, as is an axis's coefficient wherever its conductivity is. So is any mass or power factor that rests on one, or itself changes by over 10%, or whose best doping isn't settled.", "The remaining notes are on the crystal's structure and ground state.", "Learned potentials relaxed some other structures of this formula and put them higher, and DFT didn't calculate them, so one may still be lower."]}, "run_times": {"this_property": ["r²SCAN+SOC single point with band energies, 6 runs (18 atoms, 36 k-points): from 12 s (bands at 4 k-points) to 80 s (bands at 86 k-points) on 16 vCPUs (AMD EPYC), summing to 4.8 min.", "Gaussian-process model of a hybrid's correction to the bands, 3 runs: 2 to 3 s each on 4 vCPUs (Intel Xeon), summing to 8 s.", "HSE06+SOC single point with band energies, 3 runs (18 atoms, 12 k-points, light settings): from 1.8 min to 2.2 min (both of those: bands at 9 k-points) on 32 vCPUs, summing to 6.1 min.", "r²SCAN+SOC single point with band energies, 11 runs (18 atoms, 36 k-points): from 97 s (bands at 84 k-points) to 11 min (bands at 83 k-points) on 16 vCPUs (Intel Xeon), summing to 48 min.", "BoltzTraP2, band interpolation and Boltzmann transport, 3 runs (18 atoms, 18 bands): from 17 s (628 irreducible k-points) to 32 s (1,179 irreducible k-points) on 4 vCPUs (AMD EPYC), summing to 76 s.", "BoltzTraP2, band interpolation and search for valleys (18 atoms, 18 bands, 266 irreducible k-points): 3 s on 4 vCPUs (AMD EPYC).", "Together these used 18 vCPU-hours."]}}